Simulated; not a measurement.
{"formula": "Ti3Pd4Sb4", "space_group": "I-42m", "property": "elastic stiffness", "method": {"name": "r²SCAN, from the stresses under strains of about 1% with the atoms relaxed, at 0 K", "program": "dft", "known_error": "In our tests of r²SCAN on semiconductors and insulators without moments, the bulk modulus was typically 6% from the measured one (167 crystals), and the shear modulus 4%, mostly too high (57)."}, "notes": ["The constants are the independent ones, in Voigt's notation, with x along a and y in the plane of a and b.", "The first three moduli are a polycrystal's, as Hill's means of Reuss's and Voigt's bounds, and they give the sound speeds and the Debye temperature. The hydrostatic bulk modulus is a single crystal's, in the limit of zero pressure. The minimum conductivity is Cahill's estimate of what vibrations alone would carry in the same solid fully disordered, at high temperature, and isn't the crystal's.", "An elastically stable crystal can still have unstable vibrations.", "The values leave out spin–orbit coupling."], "caution": "The crystal's structure or ground state is in some doubt; see the notes after the results.", "structure": {"cell": {"a": 6.179, "c": 12.173}, "sites": [["Ti", "2a", 0, 0, 0], ["Ti", "4d", 0, 0.5, 0.25], ["Pd", "8i", 0.2358, 0.2358, 0.1293], ["Sb", "4c", 0, 0.5, 0], ["Sb", "4e", 0, 0, 0.2635]], "relaxed_in": "r²SCAN", "starting_structure": "a calculated one from the Open Quantum Materials Database"}, "values": {"bulk_modulus_GPa": 117, "shear_modulus_GPa": 40.2, "young_modulus_GPa": 108, "poisson_ratio": 0.35, "elastically_stable": true, "elastic_constants_GPa": {"C11": 155, "C12": 101, "C13": 97.4, "C33": 153, "C44": 50.0, "C66": 54.9}, "density_g_per_cm3": 7.55, "hydrostatic_bulk_modulus_GPa": 117, "bulk_modulus_bounds_GPa": [117, 117], "shear_modulus_bounds_GPa": [38.3, 42.0], "universal_anisotropy_index": 0.49, "bulk_over_shear_modulus": 2.91, "young_moduli_along_x_y_z_GPa": [76.0, 76.0, 78.5], "linear_compressibilities_along_x_y_z_per_TPa": [2.76, 2.76, 3.02], "longitudinal_sound_speed_km_per_s": 4.75, "transverse_sound_speed_km_per_s": 2.31, "mean_sound_speed_km_per_s": 2.59, "debye_temperature_K": 279, "minimum_lattice_thermal_conductivity_W_per_m_K": 0.68}, "ground_state": {"method": "r²SCAN", "program": "dft", "energy_above_hull_meV_per_atom": 0, "magnetic_order": "none"}, "notes_on_the_results": {"notes": ["The remaining notes are on the crystal's structure and ground state.", "Without spin–orbit coupling, a narrow gap in r²SCAN of a compound of Sb, Te, Hg or Tl can be too wide as well as too narrow."]}, "run_times": {"this_property": ["r²SCAN relaxation in a fixed cell for the elastic constants, 5 runs (11 atoms, 245 k-points): from 15 s (2 steps) to 46 s (4 steps) on 16 vCPUs (AMD EPYC), summing to 2.8 min."]}}